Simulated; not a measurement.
{"series": "CH2C(CH2)CH2O*, on the clean faces of conductors", "what_changes": "the face", "about": "These values are gathered from the members' own records, and the series may have further members that aren't given here. A pair of members is compared in the methods that have both. The methods disagree on it if two put it in opposite orders, each by more than any stated margin, and it's otherwise too close to tell if one is within that margin. Signs are counted likewise. A percentage is null where the mean size is within the margin. Agreement between methods doesn't show that they're right.", "quantities": [{"quantity": "the energy of 4 CH4(g) + H2O(g) → CH2C(CH2)CH2O* + 6 H2(g), in eV", "methods_and_checks": ["Plane-wave PAW DFT. rev-vdW-DF2 made the structures and vibrations, from starts that learned potentials proposed, and r²SCAN+rVV10, optB88-vdW and RPBE are single points on those structures. optB88-vdW is close kin to rev-vdW-DF2, so their agreement shows little, and RPBE has no dispersion, so it binds large fragments too weakly. A star marks what is adsorbed. Each fragment is alone in its cell on a clean face, where a film that grows is crowded and rough. Energies are electronic, with no zero-point energy unless they say so. Against 9 binding energies of H, O and small molecules on Ru, Rh and Ir, derived from measurements, the mean absolute error was 0.33 eV (29% of the mean size) in rev-vdW-DF2, 0.49 (43%) in r²SCAN+rVV10, 0.33 (29%) in optB88-vdW and 0.29 (25%) in RPBE. In rev-vdW-DF2, all of them were too strong. RPBE's error is mostly that of NH₃ and two alkanes, which it binds too weakly or not at all. In rev-vdW-DF2, 7 differences between them of over 0.2 eV (0.61 on average) were 25% off, and 100% had the right sign. So rev-vdW-DF2 missed our pass mark (0.2 eV and 25%, with differences under 50% off and 85% right in sign). Trends between faces are barely tested. No measured case had a halogen, a precursor or a large ligand, or was on Mo or a compound."], "members": [{"member": "Ru(0001)", "rev-vdW-DF2": 2.65, "r²SCAN+rVV10": 2.85, "optB88-vdW": 2.78, "RPBE": 4.9}, {"member": "Ru(10-11)", "rev-vdW-DF2": 2.38, "r²SCAN+rVV10": 2.55, "optB88-vdW": 2.46, "RPBE": 4.59}, {"member": "Ru(10-15)", "rev-vdW-DF2": 2.31, "r²SCAN+rVV10": 2.52, "optB88-vdW": 2.3, "RPBE": 4.11}], "agreement": {"margin": 0.05, "all methods but RPBE": {"on_each_member's_sign": {"agree": 3, "disagree": 0}, "on_each_pair's_order": {"agree": 2, "disagree": 0, "too_close_to_tell": 1}}, "all methods": {"on_each_member's_sign": {"agree": 3, "disagree": 0}, "on_each_pair's_order": {"agree": 2, "disagree": 0, "too_close_to_tell": 1}}, "r²SCAN+rVV10 against rev-vdW-DF2": {"on_each_member's_sign": {"agree": 3, "disagree": 0}, "on_each_pair's_order": {"agree": 2, "disagree": 0, "too_close_to_tell": 1}, "mean_difference": 0.193, "mean_absolute_difference_as_percent_of_the_mean_size": 7.9, "mean_absolute_difference_in_changes_between_members_as_percent_of_their_mean_size": 11.8}, "optB88-vdW against rev-vdW-DF2": {"on_each_member's_sign": {"agree": 3, "disagree": 0}, "on_each_pair's_order": {"agree": 3, "disagree": 0}, "mean_difference": 0.0667, "mean_absolute_difference_as_percent_of_the_mean_size": 3.0, "mean_absolute_difference_in_changes_between_members_as_percent_of_their_mean_size": 41.2}, "RPBE against rev-vdW-DF2": {"on_each_member's_sign": {"agree": 3, "disagree": 0}, "on_each_pair's_order": {"agree": 3, "disagree": 0}, "mean_difference": 2.09, "mean_absolute_difference_as_percent_of_the_mean_size": 85.3, "mean_absolute_difference_in_changes_between_members_as_percent_of_their_mean_size": 132.4}}}]}